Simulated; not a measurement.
{"formula": "ZnGeO3", "space_group": "R3c", "property": "point defect", "of": {"defect": "Al on Ge's site"}, "method": {"name": "HSE06 supercell at one k-point, with the atoms held where r²SCAN left them after a search in PBEsol, and corrected for its size", "program": "VASP 6.6.1, with our DFT code for the band gap and the permittivities, and pydefect 0.10.1 for the correction", "known_error": "Only two deep acceptors' levels were checked, which were 0.06 and 0.13 eV deeper than measured; it binds localised holes less deeply than our study in r²SCAN, by up to 2 eV in the widest gaps."}, "notes": ["Charges from +1 to −1 were calculated, in a supercell of 80 atoms whose images lie 10.0 Å apart. There, at one mean-value k-point, away from Γ, VASP relaxed ten defect structures with PBEsol, and then, with r²SCAN, the best at each charge that the defect held. A relaxation stops, often at its first step in the second functional, once it is predicted to gain under 4 meV more in the first or 8 meV in the second, and that gain is counted. One that runs out of steps may have up to 50 meV left. The size correction (after Kumagai and Oba) uses a static permittivity of 14 to 26 by axis.", "This Al has no valence electron left to give once the defect's charge is −1, so at +1 the further holes are on the host's atoms. Only the nearest neighbours are listed, so longer bonds may be left out.", "The remaining notes are on the crystal's structure and ground state.", "The gap of an oxide of Zn, Cd, In or tetravalent Sn in r²SCAN is often half the real one."], "caution": "Some of these results are doubtful; see the notes after them.", "values": {"host_band_gap_eV": 3.68, "stable_charges": null, "transition_levels": [{"charges": "+1/-1", "above_valence_band_eV": null, "below_conduction_band_eV": null}]}, "structure": {"cell": {"a": 5.016, "c": 13.051}, "sites": [["Zn", "6a", 0, 0, 0], ["Ge", "6a", 0, 0, 0.2238], ["O", "18b", 0.0542, 0.345, 0.2967]], "relaxed_in": "r²SCAN", "starting_structure": "a calculated one from the Open Quantum Materials Database"}, "ground_state": {"method": "r²SCAN", "program": "our DFT code", "energy_above_hull_meV_per_atom": 81, "magnetic_order": "none"}, "notes_on_the_results": {"notes": ["VASP then ran HSE06 on three of the defect's structures and on the perfect cell, with the atoms held. Those are the states that were stable in r²SCAN or might become so, and the hybrid hasn't tested any other charge. The valence-band top is the perfect cell's highest level, moved by r²SCAN's step from its k-point to the true top, and the gap of 3.7 eV is HSE06's by our DFT code.", "As the Fermi level rises through the gap, the defect's charge seems to go from +1 to −1. (+1/−1) isn't settled: at a charge of 0, the study in r²SCAN, with self-interaction taken out, traps its hole, and the hybrid binds it less than that study does, and by under 0.6 eV if at all, on a structure from that study. Whatever that state's energy, the charges +1 and −1 cross 0.36 eV above the valence-band top and 3.31 eV below the conduction-band bottom, so the acceptor level is at least that deep. The charge of +1 may not be stable at all, since the state at a charge of 0 may lie lower.", "Counting from the valence-band top, the study from r²SCAN's energies, in the same gap, has (0/−1) at 0.73 eV. That study's energy at a charge of 0 isn't plain r²SCAN's, whose self-interaction tends to spread a carrier. The trapped hole's energy is taken from its orbital, as calculated in the same structure without that carrier.", "At a charge of −1, it has 6 O at 1.88 to 1.96 Å, where Ge had 6 O at 1.87 to 1.95 Å. At a charge of +1, it has 6 O at 1.78 to 1.99 Å, where Ge had 6 O at 1.87 to 1.95 Å, and lies 0.3 Å off the site, and one O atom has moved 1.0 Å off its site, and two O have formed a bond of 1.54 Å.", "At a charge of +1, HSE06 leaves a force of 1.1 eV/Å, net of any in the perfect cell, on an atom, so that state might gain up to some tenths of an eV by relaxing. With self-interaction taken out, the study in r²SCAN traps a hole 0.73 eV from the valence-band top, at a charge of 0. Methods can differ by half an eV or more on such a carrier, even on one structure.", "These further numbers aren't settled. A state at a charge of 0 isn't counted, since a carrier is bound less than in r²SCAN with its self-interaction taken out. If it is counted, then by HSE06's own states, at +1, 0 and −1, the metastable (0/−1) lies 0.32 eV above the valence-band top.", "No starting structure put a second hole into the first one's distortion, so a state with two may lie lower than any here, which would deepen its level or add one.", "HSE06 often makes so wide a gap too narrow, by a few tenths of an eV or, in the widest, by over 2 eV, so levels may lie further from one edge or both than is given, and one just inside the true gap may be missed.", "The remaining notes are on the crystal's structure and ground state.", "Another structure of this formula, one from the Materials Project in space group R-3, lies 65 meV per atom below the crystal."]}, "run_times": {"this_property": ["Our DFT code, r²SCAN single point (10 atoms, 98 k-points): 5 s on 4 vCPUs (Intel Xeon 6975P-C).", "Our DFT code, HSE06 single point (10 atoms, 98 k-points): 15 s on 16 vCPUs (AMD EPYC).", "Our DFT code, r²SCAN single point with band energies (10 atoms, 6×6×6 k-mesh, bands at 4 k-points): 7 s on 4 vCPUs (AMD EPYC).", "Our DFT code, r²SCAN DFPT Γ-point phonons, permittivity and Born charges with their ground state (10 atoms, 162 k-points, further k-points of its own for the field's response): 2.2 min on 4 vCPUs (AMD EPYC 7R43).", "pydefect, finite-size charge corrections, 16 runs: 2 to 3 s each on 4 vCPUs, summing to 34 s.", "Its runs, timed or not, include those on the perfect crystal, and the semilocal search for the defect's structures."]}}